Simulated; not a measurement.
{"formula": "BaSr2PbCl8", "space_group": "Pmmm", "property": "spin–orbit splittings at the band edges", "method": {"name": "r²SCAN with spin–orbit coupling", "program": "dft", "known_error": "In our tests on 11 semiconductors with no atom heavier than tellurium, r²SCAN's split-off energies were typically 5% under the measured ones (in Carrier and Wei, arXiv:cond-mat/0403409), while its gaps are usually too narrow, and its spin splittings have had only one test against measurement (Sakano et al., arXiv:1205.3005)."}, "notes": ["The bands, and so the gap, were made self-consistent with spin–orbit coupling, with no atom moved.", "The crystal has an inversion, which with time reversal keeps every level twofold, so no band's spins are split.", "The ground state's gap with the coupling is from another run, whose band edges were sought in another way.", "Coordinates of k are in the reciprocal axes of the conventional cell.", "The remaining notes are on the crystal's structure and ground state.", "Without spin–orbit coupling, the gap in r²SCAN+rVV10 of a halide of Tl or Pb is typically about 10% too narrow.", "With spin–orbit coupling a gap in r²SCAN+rVV10 is usually too narrow, so it needn't be nearer the real one than the gap without."], "structure": {"cell": {"a": 4.99, "b": 7.051, "c": 9.909}, "sites": [["Ba", "1a", 0, 0, 0], ["Sr", "2t", 0.5, 0.5, 0.255], ["Pb", "1c", 0, 0, 0.5], ["Cl", "2o", 0.5, 0.262, 0], ["Cl", "2p", 0.5, 0.2476, 0.5], ["Cl", "4u", 0, 0.2562, 0.2579]], "relaxed_in": "r²SCAN+rVV10", "starting_structure": "a calculated one from the Alexandria database"}, "values": {"r²SCAN_gap_without_the_coupling_eV": 4.83, "r²SCAN_gap_with_the_coupling_eV": 3.92, "valence_top_at": "zone-boundary point k = (0, 0.5, 0.5)", "conduction_bottom_at": "zone-boundary point k = (0, 0, 0.5)", "valence_spin_splitting_meV": 0, "valence_spin_splitting_coefficient_α_eV_Å": 0, "conduction_spin_splitting_meV": 0, "conduction_spin_splitting_coefficient_α_eV_Å": 0}, "ground_state": {"method": "r²SCAN+rVV10", "program": "dft", "energy_above_hull_meV_per_atom": 23, "magnetic_order": "none"}, "notes_on_the_results": {"notes": ["Without the coupling, the conduction edge at the zone-boundary point k = (0, 0.5, 0.5) has three levels within 659 meV. With it, the second pair of levels there lies 1.47 eV higher than the first, and the third 1.88 eV higher. The closest fit to one threefold level has a split-off energy of 1.58 eV. That doesn't count as a value, since levels so far apart may be unrelated, and fit by chance.", "Without the coupling, the valence edge isn't a threefold level that lies clear of the other bands, so it gets no split-off energy."]}, "run_times": {"this_property": ["r²SCAN single point, 2 runs (12 atoms): 9 s (36 k-points) and 17 s (108 k-points) on 4 vCPUs (Intel Xeon).", "r²SCAN single point with band energies (12 atoms, 36 k-points, bands at 55 k-points): 7 s on 16 vCPUs (Intel Xeon).", "r²SCAN single point with band energies, 2 runs (12 atoms, 36 k-points): 10 s (bands at 20 k-points) and 19 s (bands at 28 k-points) on 4 vCPUs.", "r²SCAN+SOC single point with band energies (12 atoms, 36 k-points, with a search for the band edges over many further k-points): 14 s on 16 vCPUs (Intel Xeon).", "Together these used 9.3 vCPU-minutes."]}}